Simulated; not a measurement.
{"material": "amorphous Hf₀.₉In₀.₁O₁.₉₅ on Si", "family": "amorphous insulators on silicon, germanium and other cubic channels", "design": {"channel": "Si", "host": "Hf", "guest": "In", "share": 0.1, "nitrogen": 0}, "what": "one periodic stack of amorphous Hf₀.₉In₀.₁O₁.₉₅ and Si(001), with two interfaces", "formula": "Hf34In4O90Si88", "method": "A stack is periodic, with two abrupt interfaces on Si(001), and has no native oxide, interlayer, hydrogen or fixed charge. The insulator has just enough extra anions to take the electrons of the faces' cut bonds. The insulator was melted and quenched between the faces by the learned potential PET-MAD, with every mass set to 25 u, under restraints that keep the channel whole, its back bonds free of anions, the anions apart and the film unpolarised. Then r²SCAN relaxed it for up to about eight steps at one k-point, with the channel's inner planes held, and lined up the two sides by the potentials at their atoms. The insulator's edges are medians over 6 cells of the glass alone, which PET-MAD quenched and r²SCAN relaxed. They are from PBE0 with 1/ε∞ of exact exchange, in one snapshot of PET-MAD's zero-point and 300 K vibrations. The channel's edges are HSE06's at r²SCAN's lattice, with the valence edge raised as spin–orbit coupling raises r²SCAN's. The code is our DFT code, but for the channel's lattice and spin–orbit shift and the glass's ε∞, which are VASP's.", "check_against_measurements": {"summary": "This method failed its check, against internal photoemission from one group on 12 channels and photoemission from seven groups on silicon. Between channels, a change in the insulator's conduction edge over the channel's valence edge was 0.68 eV off (root mean square), where 0.5 was allowed and predicting no change gives 0.70. A change of insulator was 0.69 eV off for electrons, against 0.64, and 0.87 for holes, against 0.92. Without silica, both were about twice as far off as predicting no change. Against internal photoemission, the conduction edges of insulators other than silica lay 0.5 eV too low on silicon, on average, and 0.5 eV too high on germanium. Barriers for holes were 0.7 eV too high on average, and Al₂O₃'s and HfO₂'s on silicon 0.9 to 2.3 eV too high. Nine of the alloy channels weren't compared, SiGe among them. The channel's gap, which the barrier for electrons subtracts, is unchecked, as are the density, the permittivity and the bonds.", "properties": {}}, "caveats": ["The potential feels no long-range field, and it sets where the ions near the interface end up, and so the interface's dipole. Melting eight pairs again in r²SCAN moved their mean barriers by up to 0.7 eV, and the standard errors leave that out.", "A stack has a gap if r²SCAN gives it over 0.3 eV at its one k-point. The others are averaged in, and the mean is unsound if they are the majority.", "By our own rule, a cell is partly crystallised if its cations' strongest Bragg peak is over half a perfect crystal's. Glassy ones have 0.15 to 0.4 of it, and some lie between.", "The hybrid's gaps of these glasses can miss those of real films by about 2 eV either way. Silica's is 9.9 eV against a measured 8.9 (Afanas'ev and Stesmans, 2000)."], "against_photoemission": "This very pair wasn't compared. In the check's HfO₂ on Si, the insulator's conduction edge over the channel's valence edge is 0.65 eV below the median of 3 series of measurements (whose values span 0.1 eV), and the barrier for holes is 1.12 eV above the median of 6 series of measurements (whose values span 0.6 eV). In the check's Hf₀.₉Si₀.₁O₂ on Si, the insulator's conduction edge over the channel's valence edge is 0.25 eV below one group's measured value, and the barrier for holes is 0.63 eV above one group's measured value. This design may miss by another amount.", "this_stack": {"electron_barrier_ev": 1.691, "hole_barrier_ev": 2.895, "r2scan_gap_at_one_k_point_ev": 0.038}, "mean_of_all_stacks": {"electron_barrier_ev": 1.417, "hole_barrier_ev": 3.167, "percent_with_a_gap": 50.0}, "partly_crystallised": false, "strongest_bragg_peak_of_the_cations": 0.263, "mean_atom_of_the_channel_faces": {"bonds_to_insulator_anions": 2.0, "bonds_to_insulator_cations": 0.0, "bonds_along_the_face": 0.0, "share_with_under_four_bonds": 0.0}, "largest_force_left_ev_angstrom": 0.055, "quench_ps": 13.8, "structure_from_learned_potential": {"lattice_angstrom": [[10.88, 0.0, 0.0], [0.0, 10.88, 0.0], [0.0, 0.0, 31.217]], "sites_fractional": [["Si", 0.9477, 0.9598, 0.4358], ["Si", 0.258, 0.2538, 0.4414], ["Si", 0.9903, 0.4827, 0.4349], ["Si", 0.2718, 0.778, 0.4431], ["Si", 0.4888, 0.9759, 0.4395], ["Si", 0.7819, 0.281, 0.435], ["Si", 0.5556, 0.5524, 0.4417], ["Si", 0.7552, 0.7516, 0.4238], ["Si", 0.1299, 0.3685, 0.3935], ["Si", 0.3782, 0.1234, 0.3968], ["Si", 0.1221, 0.8749, 0.3973], ["Si", 0.382, 0.6305, 0.3993], ["Si", 0.6314, 0.3885, 0.3955], ["Si", 0.8705, 0.1227, 0.3921], ["Si", 0.6195, 0.8789, 0.3885], ["Si", 0.8849, 0.6189, 0.388], ["Si", 0.0019, 0.2472, 0.3492], ["Si", 0.2486, 0.0017, 0.3515], ["Si", 0.0072, 0.7525, 0.3485], ["Si", 0.2554, 0.5021, 0.3522], ["Si", 0.5023, 0.2537, 0.3523], ["Si", 0.7472, 0.0032, 0.3472], ["Si", 0.4953, 0.7479, 0.3485], ["Si", 0.7513, 0.5002, 0.3471], ["Si", 0.125, 0.125, 0.3049], ["Si", 0.375, 0.375, 0.3049], ["Si", 0.125, 0.625, 0.3049], ["Si", 0.375, 0.875, 0.3049], ["Si", 0.625, 0.125, 0.3049], ["Si", 0.875, 0.375, 0.3049], ["Si", 0.625, 0.625, 0.3049], ["Si", 0.875, 0.875, 0.3049], ["Si", 0.0, 0.0, 0.2614], ["Si", 0.25, 0.25, 0.2614], ["Si", 0.0, 0.5, 0.2614], ["Si", 0.25, 0.75, 0.2614], ["Si", 0.5, 0.0, 0.2614], ["Si", 0.75, 0.25, 0.2614], ["Si", 0.5, 0.5, 0.2614], ["Si", 0.75, 0.75, 0.2614], ["Si", 0.125, 0.375, 0.2178], ["Si", 0.375, 0.125, 0.2178], ["Si", 0.125, 0.875, 0.2178], ["Si", 0.375, 0.625, 0.2178], ["Si", 0.625, 0.375, 0.2178], ["Si", 0.875, 0.125, 0.2178], ["Si", 0.625, 0.875, 0.2178], ["Si", 0.875, 0.625, 0.2178], ["Si", 0.0, 0.25, 0.1743], ["Si", 0.25, 0.0, 0.1743], ["Si", 0.0, 0.75, 0.1743], ["Si", 0.25, 0.5, 0.1743], ["Si", 0.5, 0.25, 0.1743], ["Si", 0.75, 0.0, 0.1743], ["Si", 0.5, 0.75, 0.1743], ["Si", 0.75, 0.5, 0.1743], ["Si", 0.125, 0.125, 0.1307], ["Si", 0.375, 0.375, 0.1307], ["Si", 0.125, 0.625, 0.1307], ["Si", 0.375, 0.875, 0.1307], ["Si", 0.625, 0.125, 0.1307], ["Si", 0.875, 0.375, 0.1307], ["Si", 0.625, 0.625, 0.1307], ["Si", 0.875, 0.875, 0.1307], ["Si", 0.9994, 0.0008, 0.0858], ["Si", 0.2558, 0.2422, 0.0882], ["Si", 0.9939, 0.5073, 0.0886], ["Si", 0.2479, 0.7503, 0.0858], ["Si", 0.4985, 0.0034, 0.086], ["Si", 0.7501, 0.2462, 0.0867], ["Si", 0.4973, 0.5058, 0.0866], ["Si", 0.7464, 0.7498, 0.0863], ["Si", 0.1242, 0.3742, 0.0533], ["Si", 0.3762, 0.124, 0.0393], ["Si", 0.1229, 0.8745, 0.0414], ["Si", 0.3734, 0.6297, 0.0405], ["Si", 0.6219, 0.3746, 0.0463], ["Si", 0.8714, 0.1206, 0.0406], ["Si", 0.6201, 0.8754, 0.0433], ["Si", 0.867, 0.6232, 0.0416], ["Si", 0.9897, 0.2754, 0.0068], ["Si", 0.265, 0.9795, 0.9956], ["Si", 0.972, 0.7687, 0.9991], ["Si", 0.2542, 0.4757, 0.0062], ["Si", 0.4789, 0.2836, 0.999], ["Si", 0.7576, 0.9761, 0.9964], ["Si", 0.4806, 0.7758, 0.9955], ["Si", 0.765, 0.4671, 0.0001], ["Hf", 0.1315, 0.391, 0.6769], ["Hf", 0.8959, 0.295, 0.8568], ["O", 0.5639, 0.5985, 0.751], ["O", 0.5033, 0.2423, 0.5353], ["O", 0.5955, 0.1698, 0.7043], ["O", 0.6177, 0.3562, 0.6508], ["O", 0.8845, 0.3773, 0.996], ["O", 0.2682, 0.917, 0.617], ["O", 0.205, 0.0312, 0.9533], ["O", 0.2156, 0.7397, 0.4892], ["Hf", 0.1862, 0.8032, 0.7347], ["Hf", 0.6362, 0.368, 0.9071], ["O", 0.4193, 0.3536, 0.7303], ["Hf", 0.9673, 0.6393, 0.8988], ["O", 0.1935, 0.6826, 0.5904], ["O", 0.4161, 0.6355, 0.6303], ["Hf", 0.1315, 0.3677, 0.9193], ["O", 0.1689, 0.4963, 0.9647], ["O", 0.7332, 0.2266, 0.48], ["O", 0.3837, 0.1259, 0.7545], ["O", 0.4581, 0.4534, 0.5824], ["Hf", 0.8223, 0.5514, 0.6975], ["O", 0.8467, 0.5774, 0.7743], ["O", 0.2722, 0.8497, 0.7914], ["O", 0.774, 0.3883, 0.7195], ["O", 0.3013, 0.9315, 0.7077], ["O", 0.5068, 0.8522, 0.6765], ["Hf", 0.8729, 0.9265, 0.6891], ["O", 0.807, 0.8857, 0.8009], ["O", 0.8692, 0.5482, 0.6345], ["O", 0.6552, 0.6128, 0.6717], ["Hf", 0.4191, 0.3981, 0.5197], ["O", 0.7383, 0.4166, 0.5795], ["O", 0.1063, 0.4378, 0.6165], ["O", 0.5988, 0.8984, 0.869], ["O", 0.0056, 0.5037, 0.7049], ["O", 0.983, 0.7389, 0.8445], ["Hf", 0.912, 0.7558, 0.7806], ["O", 0.9876, 0.3523, 0.8065], ["O", 0.5644, 0.217, 0.8692], ["O", 0.6933, 0.0133, 0.9527], ["Hf", 0.3893, 0.5255, 0.7519], ["O", 0.6967, 0.9355, 0.7202], ["O", 0.5273, 0.5344, 0.8919], ["O", 0.0508, 0.5507, 0.475], ["O", 0.9554, 0.5511, 0.5547], ["In", 0.0421, 0.4939, 0.7721], ["O", 0.3109, 0.4045, 0.6559], ["O", 0.8635, 0.8699, 0.9908], ["Hf", 0.6409, 0.1356, 0.5215], ["O", 0.5092, 0.8561, 0.762], ["O", 0.3716, 0.8759, 0.9865], ["O", 0.5609, 0.0153, 0.483], ["Hf", 0.2885, 0.5224, 0.6028], ["O", 0.0987, 0.6809, 0.7787], ["O", 0.3253, 0.5509, 0.8093], ["O", 0.1911, 0.1871, 0.4828], ["O", 0.2536, 0.4917, 0.5392], ["In", 0.6883, 0.0761, 0.8907], ["Hf", 0.1775, 0.7749, 0.8404], ["Hf", 0.9065, 0.1048, 0.6046], ["O", 0.5275, 0.5111, 0.4906], ["O", 0.9058, 0.815, 0.6343], ["Hf", 0.621, 0.715, 0.8924], ["O", 0.7904, 0.0572, 0.6515], ["O", 0.7071, 0.4806, 0.9532], ["O", 0.1524, 0.7725, 0.6694], ["Hf", 0.4935, 0.0136, 0.7192], ["O", 0.662, 0.6591, 0.4505], ["O", 0.7525, 0.4199, 0.851], ["Hf", 0.7618, 0.2312, 0.6864], ["O", 0.5382, 0.3907, 0.8021], ["O", 0.8142, 0.1357, 0.834], ["O", 0.1545, 0.217, 0.6948], ["O", 0.5872, 0.0746, 0.7877], ["O", 0.9703, 0.0254, 0.4819], ["O", 0.7683, 0.0835, 0.5637], ["O", 0.0036, 0.8725, 0.7375], ["Hf", 0.3497, 0.5551, 0.8709], ["Hf", 0.6758, 0.5148, 0.8012], ["O", 0.3621, 0.3771, 0.9935], ["O", 0.6863, 0.6697, 0.5819], ["Hf", 0.1154, 0.6333, 0.528], ["Hf", 0.6153, 0.7558, 0.7167], ["Hf", 0.1991, 0.1062, 0.8428], ["O", 0.2032, 0.4221, 0.742], ["O", 0.5433, 0.7333, 0.9518], ["Hf", 0.6151, 0.5208, 0.6117], ["O", 0.2985, 0.2643, 0.8171], ["O", 0.902, 0.269, 0.6396], ["Hf", 0.8608, 0.6849, 0.589], ["O", 0.0168, 0.7176, 0.9532], ["O", 0.0801, 0.2154, 0.8782], ["O", 0.3795, 0.8799, 0.4534], ["O", 0.9688, 0.2449, 0.5565], ["O", 0.1326, 0.1117, 0.7857], ["O", 0.0692, 0.2479, 0.9642], ["O", 0.378, 0.7548, 0.8604], ["Hf", 0.0922, 0.8481, 0.6092], ["O", 0.5446, 0.2731, 0.9535], ["O", 0.8486, 0.8495, 0.4487], ["O", 0.3986, 0.1206, 0.6648], ["Hf", 0.4559, 0.8888, 0.8235], ["Hf", 0.4631, 0.2898, 0.6739], ["In", 0.021, 0.0292, 0.9257], ["Hf", 0.7654, 0.0475, 0.7797], ["Hf", 0.914, 0.4025, 0.5893], ["O", 0.9817, 0.4508, 0.8953], ["Hf", 0.0606, 0.1261, 0.5203], ["O", 0.1739, 0.6308, 0.882], ["O", 0.7932, 0.6849, 0.9042], ["O", 0.145, 0.9396, 0.8644], ["In", 0.2185, 0.0559, 0.6632], ["O", 0.0033, 0.7759, 0.556], ["O", 0.03, 0.0055, 0.6525], ["Hf", 0.3431, 0.7832, 0.6557], ["O", 0.8124, 0.7397, 0.718], ["O", 0.3807, 0.0484, 0.8407], ["O", 0.7817, 0.2496, 0.9092], ["O", 0.3217, 0.6719, 0.7177], ["Hf", 0.2377, 0.2333, 0.7564], ["O", 0.3504, 0.3517, 0.4627], ["O", 0.6376, 0.6649, 0.8302], ["O", 0.8541, 0.1172, 0.7288], ["Hf", 0.4799, 0.2161, 0.8125], ["O", 0.8911, 0.3764, 0.4502], ["O", 0.0594, 0.02, 0.5722], ["O", 0.2915, 0.3962, 0.8932]]}, "structure_after_r2scan": {"lattice_angstrom": [[10.88, 0.0, 0.0], [0.0, 10.88, 0.0], [0.0, 0.0, 31.217]], "sites_fractional": [["Si", 0.9472, 0.9607, 0.4351], ["Si", 0.2583, 0.2513, 0.4405], ["Si", 0.9891, 0.4825, 0.4339], ["Si", 0.2717, 0.7761, 0.4423], ["Si", 0.4896, 0.9737, 0.4383], ["Si", 0.7806, 0.2799, 0.4345], ["Si", 0.5552, 0.5517, 0.44], ["Si", 0.7549, 0.7515, 0.4223], ["Si", 0.1296, 0.3672, 0.3932], ["Si", 0.3792, 0.1225, 0.396], ["Si", 0.1218, 0.8749, 0.397], ["Si", 0.3808, 0.6287, 0.3985], ["Si", 0.6299, 0.3866, 0.3949], ["Si", 0.8701, 0.1229, 0.3915], ["Si", 0.619, 0.8789, 0.3871], ["Si", 0.8853, 0.6184, 0.3871], ["Si", 0.0016, 0.2472, 0.3492], ["Si", 0.2486, 0.001, 0.3514], ["Si", 0.0071, 0.7529, 0.3484], ["Si", 0.2546, 0.5009, 0.3519], ["Si", 0.502, 0.253, 0.3518], ["Si", 0.7476, 0.0031, 0.3469], ["Si", 0.4945, 0.7467, 0.3484], ["Si", 0.7507, 0.4994, 0.3472], ["Si", 0.125, 0.125, 0.3049], ["Si", 0.375, 0.375, 0.3049], ["Si", 0.125, 0.625, 0.3049], ["Si", 0.375, 0.875, 0.3049], ["Si", 0.625, 0.125, 0.3049], ["Si", 0.875, 0.375, 0.3049], ["Si", 0.625, 0.625, 0.3049], ["Si", 0.875, 0.875, 0.3049], ["Si", 0.0, 0.0, 0.2614], ["Si", 0.25, 0.25, 0.2614], ["Si", 0.0, 0.5, 0.2614], ["Si", 0.25, 0.75, 0.2614], ["Si", 0.5, 0.0, 0.2614], ["Si", 0.75, 0.25, 0.2614], ["Si", 0.5, 0.5, 0.2614], ["Si", 0.75, 0.75, 0.2614], ["Si", 0.125, 0.375, 0.2178], ["Si", 0.375, 0.125, 0.2178], ["Si", 0.125, 0.875, 0.2178], ["Si", 0.375, 0.625, 0.2178], ["Si", 0.625, 0.375, 0.2178], ["Si", 0.875, 0.125, 0.2178], ["Si", 0.625, 0.875, 0.2178], ["Si", 0.875, 0.625, 0.2178], ["Si", 0.0, 0.25, 0.1743], ["Si", 0.25, 0.0, 0.1743], ["Si", 0.0, 0.75, 0.1743], ["Si", 0.25, 0.5, 0.1743], ["Si", 0.5, 0.25, 0.1743], ["Si", 0.75, 0.0, 0.1743], ["Si", 0.5, 0.75, 0.1743], ["Si", 0.75, 0.5, 0.1743], ["Si", 0.125, 0.125, 0.1307], ["Si", 0.375, 0.375, 0.1307], ["Si", 0.125, 0.625, 0.1307], ["Si", 0.375, 0.875, 0.1307], ["Si", 0.625, 0.125, 0.1307], ["Si", 0.875, 0.375, 0.1307], ["Si", 0.625, 0.625, 0.1307], ["Si", 0.875, 0.875, 0.1307], ["Si", 0.0006, 0.0001, 0.0856], ["Si", 0.2562, 0.2419, 0.0881], ["Si", 0.9949, 0.5063, 0.0887], ["Si", 0.2485, 0.7502, 0.0857], ["Si", 0.4987, 0.0034, 0.0861], ["Si", 0.7506, 0.2456, 0.0867], ["Si", 0.4983, 0.5051, 0.0866], ["Si", 0.7473, 0.7492, 0.0865], ["Si", 0.1251, 0.3741, 0.0531], ["Si", 0.3763, 0.1235, 0.039], ["Si", 0.1245, 0.8748, 0.0409], ["Si", 0.375, 0.6295, 0.0404], ["Si", 0.6233, 0.3741, 0.0462], ["Si", 0.8725, 0.1204, 0.0406], ["Si", 0.6211, 0.8753, 0.0437], ["Si", 0.869, 0.623, 0.0418], ["Si", 0.9906, 0.2752, 0.0071], ["Si", 0.2681, 0.9789, 0.995], ["Si", 0.9732, 0.7686, 0.9995], ["Si", 0.2566, 0.4751, 0.0065], ["Si", 0.4799, 0.2828, 0.9994], ["Si", 0.7599, 0.9749, 0.9974], ["Si", 0.4827, 0.7764, 0.9962], ["Si", 0.7682, 0.4669, 0.0008], ["Hf", 0.142, 0.3886, 0.6779], ["Hf", 0.9003, 0.2954, 0.8588], ["O", 0.5733, 0.5929, 0.7509], ["O", 0.5018, 0.239, 0.5322], ["O", 0.6009, 0.1638, 0.702], ["O", 0.616, 0.3551, 0.6494], ["O", 0.8874, 0.3776, 0.9943], ["O", 0.2739, 0.9095, 0.6168], ["O", 0.21, 0.0315, 0.9521], ["O", 0.2171, 0.7352, 0.488], ["Hf", 0.1956, 0.7924, 0.7352], ["Hf", 0.6394, 0.3681, 0.9088], ["O", 0.4219, 0.3446, 0.7306], ["Hf", 0.9762, 0.6378, 0.8992], ["O", 0.1988, 0.6752, 0.5894], ["O", 0.4238, 0.6306, 0.6288], ["Hf", 0.136, 0.3656, 0.9203], ["O", 0.1728, 0.4972, 0.9644], ["O", 0.7318, 0.2238, 0.4791], ["O", 0.3894, 0.1184, 0.7532], ["O", 0.4619, 0.4525, 0.5795], ["Hf", 0.8285, 0.5458, 0.6976], ["O", 0.8467, 0.574, 0.7749], ["O", 0.2783, 0.8427, 0.7912], ["O", 0.7823, 0.3804, 0.7169], ["O", 0.3084, 0.9226, 0.7073], ["O", 0.5149, 0.8459, 0.6767], ["Hf", 0.8807, 0.9183, 0.6898], ["O", 0.8151, 0.8811, 0.7995], ["O", 0.8783, 0.5427, 0.6347], ["O", 0.6626, 0.6091, 0.6712], ["Hf", 0.4196, 0.3968, 0.5179], ["O", 0.7431, 0.4154, 0.5796], ["O", 0.1121, 0.4282, 0.6169], ["O", 0.6058, 0.8962, 0.8696], ["O", 0.0118, 0.4985, 0.7052], ["O", 0.991, 0.7368, 0.8441], ["Hf", 0.9205, 0.75, 0.781], ["O", 0.9813, 0.3479, 0.8059], ["O", 0.573, 0.2148, 0.8686], ["O", 0.6915, 0.0112, 0.954], ["Hf", 0.4003, 0.5168, 0.7539], ["O", 0.7039, 0.9303, 0.7196], ["O", 0.5321, 0.5332, 0.892], ["O", 0.0498, 0.5504, 0.4738], ["O", 0.9604, 0.5437, 0.5542], ["In", 0.0464, 0.4871, 0.7727], ["O", 0.3197, 0.4029, 0.6556], ["O", 0.8638, 0.8678, 0.9895], ["Hf", 0.6405, 0.1321, 0.5209], ["O", 0.5179, 0.8534, 0.7628], ["O", 0.3744, 0.8753, 0.9849], ["O", 0.5639, 0.0125, 0.4812], ["Hf", 0.2938, 0.5168, 0.6019], ["O", 0.1047, 0.6723, 0.7779], ["O", 0.3351, 0.5479, 0.8105], ["O", 0.1931, 0.1807, 0.4814], ["O", 0.2543, 0.4851, 0.5381], ["In", 0.6959, 0.0756, 0.8927], ["Hf", 0.1848, 0.7754, 0.8415], ["Hf", 0.9085, 0.0964, 0.604], ["O", 0.528, 0.5098, 0.4887], ["O", 0.9129, 0.8085, 0.6342], ["Hf", 0.6277, 0.7134, 0.8943], ["O", 0.797, 0.0471, 0.651], ["O", 0.7085, 0.4824, 0.9539], ["O", 0.1611, 0.7626, 0.6691], ["Hf", 0.5022, 0.0076, 0.7195], ["O", 0.6604, 0.6593, 0.4481], ["O", 0.7551, 0.4199, 0.8523], ["Hf", 0.7692, 0.2215, 0.6864], ["O", 0.5432, 0.3895, 0.8005], ["O", 0.82, 0.1335, 0.8354], ["O", 0.1635, 0.214, 0.6947], ["O", 0.5993, 0.0777, 0.7851], ["O", 0.9698, 0.0261, 0.4811], ["O", 0.7686, 0.0824, 0.5632], ["O", 0.0128, 0.8653, 0.7373], ["Hf", 0.3531, 0.553, 0.8725], ["Hf", 0.6775, 0.5177, 0.804], ["O", 0.3632, 0.3762, 0.9924], ["O", 0.6921, 0.6651, 0.5816], ["Hf", 0.1176, 0.6278, 0.5278], ["Hf", 0.6233, 0.7515, 0.7173], ["Hf", 0.2081, 0.1065, 0.8444], ["O", 0.2096, 0.4175, 0.7434], ["O", 0.5482, 0.7324, 0.9528], ["Hf", 0.6156, 0.5183, 0.6119], ["O", 0.3088, 0.2607, 0.8169], ["O", 0.9009, 0.2598, 0.6379], ["Hf", 0.8659, 0.6774, 0.5894], ["O", 0.0199, 0.7178, 0.9535], ["O", 0.085, 0.2161, 0.8781], ["O", 0.38, 0.878, 0.4515], ["O", 0.9733, 0.2396, 0.5555], ["O", 0.1402, 0.1102, 0.7875], ["O", 0.071, 0.2455, 0.9646], ["O", 0.3791, 0.7537, 0.8616], ["Hf", 0.099, 0.8401, 0.6095], ["O", 0.5448, 0.2711, 0.9533], ["O", 0.8481, 0.8499, 0.4468], ["O", 0.4032, 0.1145, 0.6627], ["Hf", 0.4645, 0.8813, 0.8248], ["Hf", 0.4677, 0.2823, 0.6741], ["In", 0.0225, 0.0325, 0.9283], ["Hf", 0.7766, 0.0456, 0.7811], ["Hf", 0.9181, 0.3961, 0.5895], ["O", 0.9876, 0.4494, 0.8953], ["Hf", 0.0647, 0.1207, 0.5204], ["O", 0.178, 0.6291, 0.8826], ["O", 0.8003, 0.6799, 0.9022], ["O", 0.1525, 0.9399, 0.8641], ["In", 0.2244, 0.0489, 0.6641], ["O", 0.0088, 0.7693, 0.556], ["O", 0.0371, 0.9988, 0.6522], ["Hf", 0.3517, 0.7772, 0.6559], ["O", 0.8207, 0.7344, 0.7175], ["O", 0.3908, 0.044, 0.8392], ["O", 0.7859, 0.2509, 0.9107], ["O", 0.3322, 0.6627, 0.7178], ["Hf", 0.2462, 0.2282, 0.757], ["O", 0.3494, 0.3521, 0.4606], ["O", 0.6295, 0.6696, 0.8306], ["O", 0.8612, 0.1116, 0.7287], ["Hf", 0.4896, 0.2114, 0.8127], ["O", 0.8879, 0.3778, 0.4483], ["O", 0.0628, 0.0124, 0.5711], ["O", 0.2946, 0.3926, 0.8926]]}, "definitions": "The barrier for holes is the channel's valence edge less the insulator's, and that for electrons is the insulator's conduction edge less the channel's. By our own rule, the glass's valence edge passes over one filled level for every 20 anions, which in oxides usually puts it 0.2 to 0.7 eV under the highest, and with nitrogen can put it further. Its conduction edge passes over up to as many empty levels that are spread over fewer than ten atoms.", "run_times": ["r²SCAN and HSE06 on the channel's crystal in our DFT code (8 atoms): 26 s on 16 vCPUs (Intel Xeon).", "melt, quench and vibrations of the glass with PET-MAD, 6 runs (106 atoms): 1,585 to 1,782 s each on 4 vCPUs (AMD EPYC, Intel Xeon).", "r²SCAN relaxation of the glass in our DFT code, 6 runs (106 atoms): 212 to 595 s each on 16 vCPUs (AMD EPYC).", "levels of the glass in our DFT code, once with HSE06 and twice with dielectric-dependent PBE0, 6 runs (106 atoms): 540 to 1,050 s each on 16 vCPUs (AMD EPYC).", "melt and quench of the insulator on the channel with PET-MAD, 10 runs (216 atoms): 1,036 to 1,395 s each on 16 vCPUs (AMD EPYC).", "r²SCAN relaxation of the stack in our DFT code, 10 runs (216 atoms): 170 to 409 s each on 16 vCPUs (AMD EPYC, Intel Xeon)."]}